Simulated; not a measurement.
{"formula": "La2YIr9", "space_group": "R-3m", "property": "Mössbauer parameters", "of": {"nucleus": "193Ir"}, "method": {"name": "r²SCAN", "program": "dft", "known_error": "These runs use's own PAW data, which differ from the ground state's."}, "notes": ["Spin–orbit coupling is left out, which can move the gradients at and beside Ir. In our tests it moved some heavy elements' by next to nothing, and Bi's in Bi₂Se₃ by over half."], "structure": {"cell": {"a": 5.329, "c": 26.696}, "sites": [["La", "6c", 0, 0, 0.1394], ["Y", "3a", 0, 0, 0], ["Ir", "3b", 0, 0, 0.5], ["Ir", "6c", 0, 0, 0.3317], ["Ir", "18h", 0.1646, 0.8354, 0.4127]], "relaxed_in": "r²SCAN", "starting_structure": "a calculated one from the Alexandria database"}, "values": {"sites": {"Ir1": {"isomer_shift_mm_per_s": 1.01, "quadrupole_splitting_mm_per_s": -3.32, "Vzz_1e21_V_per_m2": -21.6, "asymmetry": 0, "Vzz_axis": "along c"}, "Ir2": {"isomer_shift_mm_per_s": 0.56, "quadrupole_splitting_mm_per_s": -1.89, "Vzz_1e21_V_per_m2": -12.3, "asymmetry": 0, "Vzz_axis": "along c"}, "Ir3": {"isomer_shift_mm_per_s": 1.07, "quadrupole_splitting_mm_per_s": -2.91, "Vzz_1e21_V_per_m2": -18.5, "asymmetry": 0.37, "Vzz_axis": "at 35° to its shortest bond (to Ir)"}}, "mean_isomer_shift_mm_per_s": 0.95}, "ground_state": {"method": "r²SCAN", "program": "dft", "energy_above_hull_meV_per_atom": 36, "magnetic_order": "none"}, "notes_on_the_results": {"notes": ["The parameters are for atoms at rest. Velocities are for the γ ray of 73 keV. The splitting has the sign of eQVzz, for the ground level's tabulated quadrupole moment Q of +751 mb (Stone, IAEA, INDC(NDS)-0833, 2021). A site's number counts its element's sites in the structure's order.", "By Löwdin's projections in the DFT code, Ir1's d orbitals hold 7.98 electrons, and dxy + dx²−y² − (dxz + dyz)/2 − dz² is +0.28, with z along the axis of Vzz; Ir2's d orbitals hold 7.95 electrons, and dxy + dx²−y² − (dxz + dyz)/2 − dz² is +0.38, with z along the axis of Vzz; Ir3's d orbitals hold 7.91 electrons, and dxy + dx²−y² − (dxz + dyz)/2 − dz² is +0.23, with z along the axis of Vzz. These counts move charge from anions to cations, so they compare only between sites with like neighbours, and to about 0.03 electron. A positive imbalance makes Vzz more positive, but uneven p orbitals, which aren't counted, often outweigh it.", "The isomer shift is against Ir metal, from the density at the nucleus by a straight line that is fitted to the measured shifts of 7 sites. So few sites make the known error itself unsure, and five of them are complex ions, which we calculated in salts of our own choice."]}, "run_times": {"this_property": ["r²SCAN single point with electric field gradients (12 atoms, 864 k-points): 1.9 min on 4 vCPUs (Intel Xeon).", "r²SCAN single point with electric field gradients on a coarser k-mesh as a check (12 atoms, 500 k-points): 25 s on 4 vCPUs (Intel Xeon).", "r²SCAN single point (12 atoms, 500 k-points): 28 s on 4 vCPUs (AMD EPYC).", "Together these used 11 vCPU-minutes."]}}